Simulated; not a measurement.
{"formula": "Ta2IrPd6", "space_group": "C2/m", "property": "electric field gradients and quadrupole couplings", "method": {"name": "r²SCAN", "program": "our DFT code", "known_error": "These runs use's own PAW data, which differ from the ground state's."}, "notes": ["The gradients are for atoms at rest. Vzz is the tensor's principal value of largest size. A coupling is the size of eQVzz/h, for the isotope's tabulated quadrupole moment Q (Stone, IAEA, INDC(NDS)-0833, 2021). A site's number counts its element's sites in the structure's order.", "Spin–orbit coupling is left out, which can move the gradients at and beside Ta and Ir. In our tests it moved some heavy elements' by next to nothing, and Bi's in Bi₂Se₃ by over half."], "caution": "Some of these results are doubtful; see the notes after them.", "values": {"sites": {"Ta": {"Vzz_1e21_V_per_m2": 2.66, "asymmetry": 0.04, "isotope": "181Ta", "quadrupole_coupling_size_MHz": 204, "highest_NQR_line_MHz": 43.7}, "Ir": {"Vzz_1e21_V_per_m2": -17.0, "asymmetry": 0.37, "Vzz_axis": "along a", "isotope": "191Ir", "quadrupole_coupling_size_MHz": 335, "highest_NQR_line_MHz": 171}, "Pd1": {"Vzz_1e21_V_per_m2": 6.68, "asymmetry": 0.89, "isotope": "105Pd", "quadrupole_coupling_size_MHz": 107, "highest_NQR_line_MHz": 28.7}, "Pd2": {"Vzz_1e21_V_per_m2": -4.61, "asymmetry": 0.2, "isotope": "105Pd", "quadrupole_coupling_size_MHz": 73.6, "highest_NQR_line_MHz": 21.9}, "Pd3": {"Vzz_1e21_V_per_m2": -3.73, "asymmetry": 0.8, "isotope": "105Pd", "quadrupole_coupling_size_MHz": 59.5, "highest_NQR_line_MHz": 16.3}}}, "structure": {"cell": {"a": 11.979, "b": 3.851, "c": 6.278, "beta": 108.51}, "sites": [["Ta", "4i", 0.4412, 0, 0.686], ["Ir", "2a", 0, 0, 0], ["Pd", "4i", 0.1044, 0, 0.6631], ["Pd", "4i", 0.2199, 0, 0.3376], ["Pd", "4i", 0.3345, 0, 0.9998]], "relaxed_in": "r²SCAN", "starting_structure": "a calculated one from the Alexandria database"}, "ground_state": {"method": "r²SCAN", "program": "our DFT code", "energy_above_hull_meV_per_atom": 82, "magnetic_order": "none"}, "notes_on_the_results": {"notes": ["By Löwdin's projections in our DFT code, Ir's d orbitals hold 8.03 electrons, and dxy + dx²−y² − (dxz + dyz)/2 − dz² is −0.09, with z along the axis of Vzz. These counts move charge from anions to cations, so they compare only between sites with like neighbours, and to about 0.03 electron. A positive imbalance makes Vzz more positive, but uneven p orbitals, which aren't counted, often outweigh it.", "The gradient at Pd1, Pd2 and Pd3 is what is left of large parts that cancel. In our repeats of gradients over 0.3 × 10²¹ V/m² that passed our other checks, our DFT code's and VASP's sizes differed by over a quarter at 3 of 36 sites of Pd.", "The gradient at Ir is less sure than the known error says.", "At Ta, Pd1, Pd2 and Pd3, a coarser mesh of k-points may change the gradient by up to a quarter, or by 0.04 × 10²¹ V/m² where it is small.", "Where the asymmetry is near 1, Vzz's sign and axis say little."]}, "run_times": {"this_property": ["Our DFT code, r²SCAN single point with electric field gradients (9 atoms, 3,087 k-points): 2.0 min on 16 vCPUs (Intel Xeon).", "Our DFT code, r²SCAN single point with electric field gradients on a coarser k-mesh as a check (9 atoms, 1,470 k-points): 3.1 min on 4 vCPUs (Intel Xeon).", "Our DFT code, r²SCAN single point (9 atoms, 720 k-points): 13 s on 16 vCPUs (AMD EPYC).", "Together these used 47 vCPU-minutes."]}}